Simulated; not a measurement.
{"formula": "Rb6Au2OBr2", "space_group": "C2/m", "property": "Bader charges", "method": {"name": "r²SCAN+rVV10, with Bader's analysis of the density", "program": "our DFT code", "known_error": "In our tests on over 100 crystals, our DFT code's and VASP's mean charges of an element differed by 0.01 e in the median, and by about 0.3 e at most, in perchlorates, where our DFT code's match a calculation with all the electrons."}, "notes": ["A Bader charge is not an oxidation state: in a salt it's usually smaller, and in an alloy it also counts how the atoms share the space.", "Our own script averages the atoms' charges, and gives any maximum of the density on a bond between two like atoms of a non-metal or metalloid to those atoms.", "The values leave out spin–orbit coupling.", "The remaining notes are on the crystal's structure and ground state.", "In our tests on compounds of Rh, Ir, Pd, Pt or Au with oxygen or a halogen, the gap in r²SCAN+rVV10 was typically 30 to 50% narrower than HSE06's, which may itself be too wide."], "structure": {"cell": {"a": 8.4, "b": 13.559, "c": 8.096, "beta": 109.83}, "sites": [["Rb", "4i", 0.1867, 0, 0.2845], ["Rb", "8j", 0.2088, 0.1463, 0.7099], ["Au", "4g", 0, 0.1897, 0], ["O", "2c", 0, 0, 0.5], ["Br", "4h", 0, 0.3439, 0.5]], "relaxed_in": "r²SCAN+rVV10", "starting_structure": "a calculated one from the Alexandria database"}, "values": {"mean_charges_e": {"Rb": 0.79, "Au": -0.81, "O": -1.48, "Br": -0.83}, "mean_basin_volumes_Å3": {"Rb": 29.3, "Au": 52.2, "O": 22.5, "Br": 46.0}}, "ground_state": {"method": "r²SCAN+rVV10", "program": "our DFT code", "energy_above_hull_meV_per_atom": 83, "magnetic_order": "none"}, "notes_on_the_results": {"notes": ["The basins leave out 9% of the cell, where the density is under 0.001 electrons per bohr³."]}, "run_times": {"this_property": ["Our DFT code, r²SCAN+rVV10 single point with Bader charges (11 atoms, 100 k-points): 20 s on 16 vCPUs (Intel Xeon)."]}}